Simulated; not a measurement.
{"formula": "CuSbS3", "space_group": "R-3", "property": "electronic permittivity and Born charges", "method": {"name": "HSE06 perturbation theory, with the ions held, on the structure from r²SCAN+rVV10", "program": "dft", "known_error": "In our tests of HSE06 on 19 crystals without moments, the electronic permittivity was typically 2% from the measured one, and at worst 35% too low."}, "notes": ["The indices and the reflectance, at normal incidence, hold well below the gap and above the vibrations, and the polarisability is by Clausius and Mossotti's relation. A single permittivity is a mean over directions, and the single index and the reflectance follow from the mean electronic permittivity. The principal indices are listed lowest first, and the birefringence is their spread.", "Tensors have x along a and y in the plane of a and b, and a Born tensor is that of the atom at its site's listed position, with a row for each direction of the field.", "The structure's stability wasn't tested in HSE06.", "The values leave out spin–orbit coupling.", "The remaining notes are on the crystal's structure and ground state.", "r²SCAN+rVV10 puts Cu's and Ag's filled d levels too high, so such a compound's gap is typically 0.6 to 1.1 eV too narrow, and can close."], "caution": "Some of these results are doubtful; see the notes after them.", "structure": {"cell": {"a": 6.282, "c": 18.16}, "sites": [["Cu", "6c", 0, 0, 0.0752], ["Sb", "6c", 0, 0, 0.3345], ["S", "18f", 0.0033, 0.3522, 0.9168]], "relaxed_in": "r²SCAN+rVV10", "starting_structure": "a calculated one from the Alexandria database"}, "values": {"electronic_permittivity": 8.95, "refractive_index": 2.99, "principal_refractive_indices": [2.421, 3.239, 3.239], "birefringence": 0.818, "reflectance_below_the_gap": 0.249, "electronic_polarisability_Å3_per_formula_unit": 17.9, "electronic_permittivity_tensor": [[10.5, 0, 0], [0, 10.5, 0], [0, 0, 5.86]], "born_charges_e": [{"site": "Cu", "mean": 0.19, "tensor": [[0.03, 0.05, 0], [-0.05, 0.03, 0], [0, 0, 0.5]]}, {"site": "Sb", "mean": 4.41, "tensor": [[5.48, 0, 0], [0, 5.48, 0], [0, 0, 2.27]]}, {"site": "S", "mean": -1.53, "tensor": [[-2.12, -0.48, 0.32], [-0.44, -1.55, -0.42], [0.16, -0.11, -0.92]]}]}, "ground_state": {"method": "r²SCAN+rVV10", "program": "dft", "energy_above_hull_meV_per_atom": 38, "magnetic_order": "none"}, "notes_on_the_results": {"notes": ["Where the gap without exact exchange is narrow or closed, as it is here, HSE06's electronic permittivity can be far off."]}, "run_times": {"this_property": ["HSE06 single point (10 atoms, 50 k-points): 12 s on 16 vCPUs (AMD EPYC).", "HSE06 DFPT permittivity and Born charges with their ground state (10 atoms, 50 k-points, 256-point non-uniform k-mesh for the field's response in a reduced basis, 2×2×2 k-mesh for the exact exchange in that response): 51 min on 32 vCPUs (Intel Xeon).", "Together these used 27 vCPU-hours."]}}